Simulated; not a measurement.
{"formula": "Ag2FeGaO4", "space_group": "P-3m1", "property": "lattice thermal conductivity", "of": {"temperature_K": 600}, "method": {"name": "the phonons' Boltzmann equation with three-phonon, four-phonon and isotope scattering but none by spins, and wave-like tunnelling between branches, on forces from r²SCAN+U", "program": "The DFT code, phono3py 4.13 and FourPhonon 1.3, with our own scripts for the force constants", "known_error": "In our test of r²SCAN near 300 K on 44 crystals that are bonded in three dimensions, it lay typically 13% above single crystals' measured values and 50% above polycrystals', and one in ten was off by a factor of 2. None of those was a metal or a magnet, or held hydrogen."}, "notes": ["The crystal is taken as perfectly ordered, and any mixing of its elements on one kind of site, as in a solid solution, would usually lower the conductivity, and greatly if their masses differ widely.", "The conductivity is a mean over directions, for the perfect lattice as it is at 0 K, whether or not that survives to this temperature.", "The force constants were fitted to the forces in 28 randomly displaced supercells, with Born charges found by perturbation theory with PBEsol+U, on the crystal as relaxed in that, with a U of 3.5 eV on Fe.", "The strongest bonds set the cubic forces' share, which says little of a loosely held atom.", "The carriers' medians are weighted by the heat that each mode carries, and that of the free path needn't be the product of the other two. These medians follow whichever modes still carry the heat, so more scattering can raise them.", "Branches are counted from the lowest at each wavevector.", "The phonons' mesh has 1,445 wavevectors, and a listed mode's share of the heat is that of all its equivalent wavevectors together. The modes nearest Γ also stand for the longer waves that the mesh misses, so their shares, and those of the lowest frequencies, depend on the mesh. The four-phonon rates are sampled at random, so the lifetime and share of a mode that is scattered mostly that way can be far off.", "Tunnelling between branches is in the conductivity, and is left out of the shares of the heat and of the medians.", "An element's sites are numbered in the order in which the structure lists them.", "The heat capacity and the diffusivity too are the vibrations' alone.", "Wavevectors q are in the reciprocal axes of the conventional cell.", "The remaining notes are on the crystal's structure and ground state.", "In our tests on oxides, the gap in r²SCAN with a U missed measured ones by 0.5 eV on average, and was about as often too wide as too narrow.", "r²SCAN+U can choose the wrong magnetic order, or give one to a crystal that really has none."], "values": {"conductivity_W_per_m_K": 9.3, "conductivity_by_axis_W_per_m_K": {"a": 8.4, "b": 8.4, "c": 11}, "isotopically_pure_conductivity_W_per_m_K": 9.4, "conductivity_in_100_nm_grains_W_per_m_K": 7.0, "conductivity_by_axis_within_one_100_nm_grain_W_per_m_K": {"a": 6.7, "b": 6.7, "c": 7.6}, "frequency_below_which_heat_is_carried_in_100_nm_grains_cm-1": {"50%": 114, "90%": 279}, "percent_of_heat_by_the_lowest_three_branches_in_100_nm_grains": 25, "lattice_thermal_diffusivity_mm2_per_s": 2.9, "isochoric_heat_capacity_MJ_per_m3_K": 3.19, "heat_carriers": {"median_free_path_nm": 20, "median_speed_km_per_s": 3.6, "median_lifetime_ps": 5.4, "percent_of_heat_capacity_that_carries_half_the_heat": 2.1}, "frequency_below_which_heat_is_carried_cm-1": {"50%": 89, "90%": 243}, "percent_of_heat_by_frequency_cm-1": {"0 to 50": 29, "50 to 100": 26, "100 to 150": 22, "150 to 200": 8, "200 to 250": 5, "250 to 300": 3, "300 to 350": 2, "over 350": 4}, "percent_of_heat_by_branch": {"1": 14, "2": 11, "3": 8, "4": 7, "5": 10, "6": 10, "7 to 24": 41}, "modes_that_carry_the_most_heat": [{"branch": 1, "at": "q = (1/17, 0, 0)", "equivalent_wavevectors": 6, "frequency_cm-1": 12, "speed_km_per_s": 1.7, "lifetime_ps": 330, "percent_of_heat": 3.6}, {"branch": 2, "at": "q = (1/17, 1/17, 1/5)", "equivalent_wavevectors": 12, "frequency_cm-1": 43, "speed_km_per_s": 4.9, "lifetime_ps": 21, "percent_of_heat": 2.5}, {"branch": 5, "at": "q = (0, 0, 1/5)", "equivalent_wavevectors": 2, "frequency_cm-1": 42, "speed_km_per_s": 7.8, "lifetime_ps": 46, "percent_of_heat": 2.5}, {"branch": 4, "at": "q = (1/17, 0, 1/5)", "equivalent_wavevectors": 6, "frequency_cm-1": 48, "speed_km_per_s": 5.4, "lifetime_ps": 23, "percent_of_heat": 2.1}, {"branch": 3, "at": "q = (1/17, 0, 0)", "equivalent_wavevectors": 6, "frequency_cm-1": 40, "speed_km_per_s": 4.3, "lifetime_ps": 19, "percent_of_heat": 1.4}, {"branch": 4, "at": "q = (0, 1/17, 1/5)", "equivalent_wavevectors": 6, "frequency_cm-1": 48, "speed_km_per_s": 5.2, "lifetime_ps": 16, "percent_of_heat": 1.4}, {"branch": 2, "at": "q = (0, 2/17, 1/5)", "equivalent_wavevectors": 6, "frequency_cm-1": 44, "speed_km_per_s": 5.1, "lifetime_ps": 19, "percent_of_heat": 1.2}, {"branch": 1, "at": "q = (1/17, 2/17, 1/5)", "equivalent_wavevectors": 12, "frequency_cm-1": 50, "speed_km_per_s": 4.4, "lifetime_ps": 14, "percent_of_heat": 1.2}], "heat_capacity_weighted_anharmonic_linewidth_percent_of_frequency": 3.9, "cubic_forces_at_classical_thermal_displacements_percent_of_harmonic": 24, "four_phonon_percent_of_heat_carrying_phonons_scattering": 20, "tunnelling_percent_of_conductivity": 4}, "structure": {"cell": {"a": 3.012, "c": 12.442}, "sites": [["Ag", "2d", "1/3", "2/3", 0.2512], ["Fe", "1a", 0, 0, 0], ["Ga", "1b", 0, 0, 0.5], ["O", "2d", "1/3", "2/3", 0.0834], ["O", "2d", "1/3", "2/3", 0.4201]], "relaxed_in": "r²SCAN+U (U = 2.5 eV on Fe)", "starting_structure": "a calculated one from the Open Quantum Materials Database"}, "ground_state": {"method": "r²SCAN+U", "program": "dft", "energy_above_hull_meV_per_atom": 2, "magnetic_order": "antiferromagnetic"}, "notes_on_the_results": {"notes": ["The forces are those of the antiferromagnetic state that was calculated, at 0 K. Its spins then have less symmetry than the crystal, so the fit averages the force constants over their domains, and misses the harmonic forces by 1.9%. Heat that the spins carry is left out, and so is their scattering of phonons. That scattering would lower the lattice's part, above all where the spins are disordered. In our test at 300 K, MnF₂, MnO and MnTe, and NiO and Fe₂O₃ with a U, came out at 0.7 to 1.4 times their measured conductivities, but Cr₂O₃ at 3.4 times.", "The conductivity would be 43% higher without four-phonon scattering, and 1% lower in the relaxation-time approximation. The rise without four-phonon scattering is more than those collisions' share suggests, partly since it rests on modes with little other scattering, which are sampled coarsely.", "Our own correction for the longest sound waves, which phono3py's mesh samples poorly, gives 6% of the conductivity.", "The grains' walls are taken to scatter every phonon. The conductivity in grains includes 0.36 W/(m K) of tunnelling, which was calculated again with the walls' scattering added to the modes' widths. The values by axis within one grain include tunnelling.", "Tunnelling isn't calculated again for the mean values without four-phonon scattering and with one isotope of each element, but is held at 0.36 W/(m K).", "By the fitted force constants, the lowest optical mode at Γ is 34 cm⁻¹, moving the atoms mostly perpendicular to c, with 35% of its kinetic energy on Ga, 33% on Fe and 32% on O (18% on O1 and 15% on O2); and the lowest mode of the waves that double the cell, at A, is 19 cm⁻¹, moving the atoms mostly perpendicular to c, with 41% of its kinetic energy on Ga, 40% on Ag and 19% on O (18% on O2). Under 40 cm⁻¹ the fit can be off by tens of cm⁻¹, and can hide a weak instability. A mode can be low because its atoms are heavy, so these shares needn't show which atom is held most loosely.", "A separate calculation of its harmonic spectrum, by frozen waves, found no imaginary mode at its own wavevectors."]}, "run_times": {"this_property": ["Drawing of randomly displaced supercells: 2 s on 4 vCPUs (AMD EPYC).", "r²SCAN+U single point, 32 runs (spin-polarised): from 45 s (96 atoms, 2×2×2 k-mesh) to 3.2 min (160 atoms, 2×2×2 k-mesh) on 16 vCPUs, summing to 62 min.", "PBEsol+U single point (32 atoms, 24 k-points, spin-polarised): 24 s on 4 vCPUs (AMD EPYC).", "PBEsol+U single point, 2 runs (32 atoms, spin-polarised): 21 s (96 k-points) and 30 s (128 k-points) on 16 vCPUs.", "PBEsol+U relaxation (32 atoms, 56 k-points, spin-polarised, 5 steps): 24 s on 16 vCPUs (AMD EPYC).", "PBEsol+U single point with band energies, 3 runs (32 atoms, 96 k-points, spin-polarised): from 20 s (bands at 17 k-points) to 58 s (bands at 122 k-points) on 16 vCPUs (AMD EPYC), summing to 1.9 min.", "PBEsol+U DFPT permittivity and Born charges with their ground state (32 atoms, 60 k-points, further k-points of its own for the field's response, spin-polarised): 3.9 min on 16 vCPUs (AMD EPYC).", "phono3py and FourPhonon, phonon Boltzmann transport with three-phonon scattering and randomly sampled four-phonon processes, after a fit of force constants to given forces (8 atoms, 1,445 three-phonon q-points): 11 min on 16 vCPUs (AMD EPYC).", "Together these used 21 vCPU-hours."]}}